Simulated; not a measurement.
{"formula": "SrHfSiO5", "space_group": "C2/c", "property": "band gap under pressure", "method": {"name": "r²SCAN, from cells of slightly less and more volume with the shape and atoms relaxed, at 0 K", "program": "dft", "known_error": "In our tests of r²SCAN on nine mostly stiff crystals without moments, the gap's dE/d ln V was on average 1.0 eV from the measured one and its dE/dP 7 meV per GPa, though a soft crystal's error per GPa can be many times that."}, "notes": ["The slopes leave out spin–orbit coupling, which can change them.", "The remaining notes are on the crystal's structure and ground state.", "The gap in r²SCAN is typically 20 to 30% too narrow, by our tests."], "caution": "Some of these results are doubtful; see the notes after them.", "structure": {"cell": {"a": 6.871, "b": 9.138, "c": 7.437, "beta": 113.7}, "sites": [["Sr", "4e", 0, 0.334, 0.25], ["Hf", "4a", 0, 0, 0], ["Si", "4e", 0, 0.6833, 0.25], ["O", "4e", 0, 0.0766, 0.25], ["O", "8f", 0.0956, 0.2129, 0.6234], ["O", "8f", 0.1809, 0.4265, 0.9016]], "relaxed_in": "r²SCAN", "starting_structure": "a calculated one from the Alexandria database"}, "values": {"gap_slope_with_pressure_meV_per_GPa": null, "gap_slope_with_log_volume_eV": null, "least_direct_gap_slope_with_log_volume_eV": null, "hydrostatic_bulk_modulus_GPa": 119}, "ground_state": {"method": "r²SCAN", "program": "dft", "energy_above_hull_meV_per_atom": 8, "band_gap_eV": 5.34, "band_gap_with_spin_orbit_eV": 5.31, "magnetic_order": "none"}, "notes_on_the_results": {"notes": ["With 2% less and more volume (steps of 0.02 in ln V), and the shape and atoms relaxed, the pressure changes by +2.46 and −2.29 GPa, which is a bulk modulus of 119 GPa. Each 1% of volume changes a by 0.52%, b by 0.17% and c by 0.43%, and the angles too.", "The r²SCAN gap changes by +73 meV when squeezed and by −85 meV when stretched. Those make no single slope. The squeezed side alone gives a dE/d ln V of −3.63 eV and the stretched side −4.26, and neither counts as a result.", "The least direct gap changes by +62 meV when squeezed and by −73 meV when stretched. Those make no single slope. The squeezed side alone gives a dE/d ln V of −3.09 eV and the stretched side −3.64, and neither counts as a result."]}, "run_times": {"this_property": ["r²SCAN relaxation in a fixed cell, 7 runs (16 atoms, 175 k-points): from 10 s (1 step) to 22 s (5 steps) on 16 vCPUs, summing to 1.9 min.", "r²SCAN single point with band energies, 3 runs (16 atoms, 45 k-points, bands at 60 k-points): 9 to 10 s each on 16 vCPUs (AMD EPYC), summing to 29 s.", "Together these used 38 vCPU-minutes."]}}